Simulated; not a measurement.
{"formula": "NiTi4S8", "space_group": "R-3m", "property": "band gap", "method": {"name": "HSE06, without phonons or spin–orbit coupling", "program": "dft", "known_error": "In our tests HSE06 left no gap in two magnets that are measured to have one of about 1 eV or more."}, "notes": ["The calculation keeps the crystal's symmetry, so it could miss a gap that needs orbitals or charges to order, or atoms to pair.", "The remaining notes are on the crystal's structure and ground state.", "Without a U, r²SCAN can turn an insulating sulfide or selenide with moments into a metal, as r²SCAN did GaV₄S₈ in our tests, though most such metals had no gap in HSE06 either.", "r²SCAN can give a metal moments that are too large, or that the real one lacks, and can choose the wrong order."], "caution": "Some of these results are doubtful; see the notes after them.", "values": {"band_gap_eV": 0.0}, "structure": {"cell": {"a": 6.831, "c": 17.797}, "sites": [["Ni", "3a", 0, 0, 0], ["Ti", "3b", 0, 0, 0.5], ["Ti", "9d", 0.5, 0, 0.5], ["S", "6c", 0, 0, 0.2456], ["S", "18h", 0.1642, 0.8358, 0.0854]], "relaxed_in": "r²SCAN", "starting_structure": "a calculated one from the Alexandria database"}, "ground_state": {"method": "r²SCAN", "program": "dft", "energy_above_hull_meV_per_atom": 67, "band_gap_eV": 0.0, "magnetic_order": "ferrimagnetic", "kind_of_order_is_decided_in_this_method": false}, "notes_on_the_results": {"notes": ["It isn't counted as a half-metal in HSE06: the majority spin has a gap of 0.84 eV, but the Fermi level lies at or beyond its upper edge.", "HSE06's state is the lower of two that were found with the d or f orbitals filled differently, by 6 meV per atom.", "The remaining notes are on the crystal's structure and ground state.", "The crystal lies 67 meV per atom above another structure of this formula, one from the Materials Project in space group C2/m.", "The magnetic order is undecided, since the lowest states are too close to rank with confidence."]}, "run_times": {"this_property": ["HSE06 single point with band energies, 2 runs (13 atoms, 4×4×4 k-mesh, bands at 6 k-points, spin-polarised): 45 s to 2.5 min each on 16 vCPUs.", "PBEsol+U single point, 6 runs (13 atoms, 16 k-points, spin-polarised): 17 s to 2.6 min each on 4 vCPUs (Intel Xeon), summing to 9.1 min.", "PBEsol+U search for the lowest filling of the orbitals (13 atoms, 16 k-points, spin-polarised, light settings): 2.7 min on 4 vCPUs (Intel Xeon).", "PBEsol+U single point, 2 runs (13 atoms, 16 k-points, spin-polarised): 9 to 13 s each on 4 vCPUs (Intel Xeon).", "Together these used 1.7 vCPU-hours."]}}